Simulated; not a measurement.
{"title": "Dissociative adsorption, on Pt(111), with a quarter layer of O in fcc hollows (2×2): RuCp₂ dissociates at its bond to Cp", "sort": "dissociative adsorption", "process": "Steps of this sort occur in chemical vapour and atomic layer deposition. These molecules and this surface are one of many combinations that were calculated for comparison, and need not be a working process.", "equation": "RuCp₂ → Ru(C₅H₅)* + C₅H₅*", "notation": "A star marks what is bound to the surface. Cp is cyclopentadienyl.", "surface": "Pt(111), with a quarter layer of O in fcc hollows (2×2)", "molecules": ["RuCp₂, bis(cyclopentadienyl)ruthenium"], "series": [{"series": "on several surfaces: RuCp₂ dissociates at its bond to Cp", "what_changes": "the surface", "here": "Pt(111), with a quarter layer of O in fcc hollows (2×2)"}, {"series": "on Pt(111), with a quarter layer of O in fcc hollows (2×2): RuL₂ dissociates at its bond to L", "what_changes": "the ligand L", "here": "Cp"}], "method": {"slab": "The slab was cut from the bulk crystal, with 4 atomic layers. The lowest 2 are held at the bulk's places. The cell has r²SCAN+rVV10's own lattice constants. For this record DFT relaxed all but the 32 held atoms of the slab's 68 (Pt₆₄O₄), in a periodic cell of 11.10 by 11.10 Å at 120° (1.07 nm²) that is 27.5 Å high.", "dft": "Plane-wave PAW DFT in our DFT code, with a cutoff of 570 eV (around which the plane waves fade out), a 3×3 mesh of k-points centred on Γ, Gaussian smearing of 0.2 eV and a dipole correction. Each gas is one molecule in a box, at the same cutoff. Structures were converged on r²SCAN+rVV10's own forces, to 0.03 eV/Å unless a doubt says otherwise, by our optimiser, in which a learned potential only chooses the next point. Each energy is then a single point with a search for lower electronic states, magnetic ones included. The values in rev-vdW-DF2 and RPBE are such single points on r²SCAN+rVV10's structures, and not those methods' own minima or saddles. RPBE has no dispersion term, so can put a state that dispersion binds, as it does a large adsorbed molecule, far too high.", "search": "Paths were searched with the potential PET-MAD (PET-MAD-S 1.6, learned from r²SCAN without spin), with D3(BJ) added. From 16 choices of reacting atoms it relaxed 213 poses with the bonds half made, tried to climb from 32 of them to saddles, and drove the bonds from 20 other starts, and found 12 paths, repeats included. The choices were of these sorts: with the molecule's Ru brought to an O atom bonded to three Pt, and its C to a Pt atom bonded to nine Pt; with the molecule's Ru brought to an O atom bonded to three Pt, and its C to a Pt atom bonded to one O and nine Pt; over one Pt atom; with the molecule's Ru brought to a Pt atom bonded to one O and nine Pt, and its C to a Pt atom bonded to nine Pt; with the molecule's Ru brought to a Pt atom bonded to nine Pt, and its C to a Pt atom bonded to one O and nine Pt; with the molecule's Ru brought to a Pt atom bonded to one O and nine Pt, and its C to a Pt atom bonded to one O and nine Pt. A second learned potential made 169 further searches for saddles and relaxed 200 poses of the adsorbed gas. 5 of the lowest paths were then tried in DFT. The record gives one that runs downhill from the gas if there is one, and otherwise the lowest, preferring those without side reactions. Each saddle has a negative curvature in DFT, and was followed down on both sides. A lower path, or another reaction altogether, may exist. Any barrier between the gas and the path's start wasn't searched for in DFT.", "zero_point_terms": "They are harmonic, from the vibrations of 13 atoms at and around the reacting bonds, with all the others held. Each is for r²SCAN+rVV10's own states, and needn't suit a method whose value is between others. None is given for a value whose free molecule isn't wholly among those atoms.", "warnings": "The optimiser's points go through the program's interface for dynamics, which can warn of a trajectory's energy whenever the search jumps to an unrelated structure. A real change of electronic state at a given structure shows against its single point, and is then listed as a doubt."}, "known_errors": ["This sort of step missed our check against measurements. Against 10 barriers from the gas to the dissociation of H₂, CH₄ and NH₃ on elemental metals, derived from experiments, r²SCAN+rVV10 was off by 0.34 eV on average (55% of their mean size), and too low in 9. Of 24 differences over 0.3 eV between those cases, r²SCAN+rVV10 had the right sign in 24, and was off by 0.26 eV (35%) on average. Most of the references are for a rigid face, where ours relaxes. That of H₂ on Ru is on the way in from the gas, where ours is a later saddle. No precursor was checked.", "In 97 random steps of this kind, searched with one potential, a second search with twice the tries found a path more than 0.1 eV lower, or one with no barrier, in 16, where barriers averaged 0.9 eV. Three slower ones hadn't ended, and neither search can find a mechanism that wasn't among its routes.", "On our structures, mostly of non-metals, VASP's single points repeated 133 of r²SCAN+rVV10's barriers to 0.008 eV on average (1% of their mean size), and 159 reaction energies to 0.012 eV (1%). A finer k-mesh moved such values by under 0.01 eV on average (under 1%), and by 0.17 eV at most.", "Energies are electronic ones, extrapolated to no smearing, with no zero-point, thermal or entropy terms and no spin–orbit coupling. They hold for this slab and coverage, and the slab's size wasn't varied for this case."], "doubts": ["Some of these results are doubtful; see the notes after them."], "reacting_bonds": {"site_and_mechanism": "with the molecule's Ru brought to a Pt atom bonded to one O and nine Pt, and its C to a Pt atom bonded to nine Pt", "bonds_to_break": ["Ru69–C70", "Ru69–C71", "Ru69–C72", "Ru69–C73", "Ru69–C74"], "pairs_that_the_search_drew_together": ["Ru69–Pt52", "C70–Pt64"]}, "outcome": "Three saddles were found on the path.", "values": [{"quantity": "barrier", "definition": "The energy of saddle 1 less that of intermediate 1. It's the path's largest rise from a minimum to a later saddle. In RPBE, another of the path's saddles or minima gives a larger value, which is the one given.", "eV": {"r²SCAN+rVV10": 0.55, "rev-vdW-DF2": 0.67, "RPBE": 1.59}, "agreement": "The slab's 2 methods with dispersion span 0.12 eV, or 22% of r²SCAN+rVV10's value.", "zero_point_term_to_add_eV": {"r²SCAN+rVV10": -0.07}}, {"quantity": "saddle's energy from the gas", "definition": "The energy of saddle 1 less that of the reactants apart. It's negative where the saddle lies below the gas's level. In RPBE, another of the path's saddles or minima gives a larger value, which is the one given.", "eV": {"r²SCAN+rVV10": -0.36, "rev-vdW-DF2": -0.05, "RPBE": 1.88}, "agreement": "The slab's 2 methods with dispersion agree on the sign, and span 0.31 eV, or 86% of r²SCAN+rVV10's value. RPBE, without dispersion, has the opposite sign to r²SCAN+rVV10."}, {"quantity": "reverse barrier", "definition": "The energy of saddle 1 less that of the path's end. It's the largest such rise on the way back from the path's end. In RPBE, another of the path's saddles or minima gives a larger value, which is the one given.", "eV": {"r²SCAN+rVV10": 0.39, "rev-vdW-DF2": 0.46, "RPBE": 0.34}, "agreement": "The slab's 2 methods with dispersion span 0.07 eV, or 18% of r²SCAN+rVV10's value.", "zero_point_term_to_add_eV": {"r²SCAN+rVV10": -0.03}}, {"quantity": "largest rise", "definition": "Each method's own largest rise from one state to a later one, between the reactants and the products, among the states that it calculated. In r²SCAN+rVV10 it's from intermediate 1 to saddle 1.", "eV": {"r²SCAN+rVV10": 0.55, "rev-vdW-DF2": 0.67, "RPBE": 1.88}, "agreement": "The slab's 2 methods with dispersion span 0.12 eV, or 22% of r²SCAN+rVV10's value.", "zero_point_term_to_add_eV": {"r²SCAN+rVV10": -0.07}}, {"quantity": "adsorption energy", "definition": "The energy of intermediate 1 less that of the reactants apart. It's negative where the gas binds, before it reacts. Only places near the reacting sites were searched.", "eV": {"r²SCAN+rVV10": -0.91, "rev-vdW-DF2": -0.71, "RPBE": 0.29}, "agreement": "The slab's 2 methods with dispersion agree on the sign, and span 0.20 eV, or 22% of r²SCAN+rVV10's value. RPBE, without dispersion, has the opposite sign to r²SCAN+rVV10."}, {"quantity": "reaction energy", "definition": "The energy of the path's end less that of the reactants apart. It's negative where the step releases energy. The product is the minimum in which this path ends, and may not be the lowest.", "eV": {"r²SCAN+rVV10": -0.74, "rev-vdW-DF2": -0.51, "RPBE": 1.54}, "agreement": "The slab's 2 methods with dispersion agree on the sign, and span 0.23 eV, or 31% of r²SCAN+rVV10's value. RPBE, without dispersion, has the opposite sign to r²SCAN+rVV10."}, {"quantity": "reaction energy to the lowest product found", "definition": "The same equation's energy, to the lowest product of a separate search over sites and conformers, which a learned potential proposed and DFT relaxed. No path to that product was calculated. This case's series take this value. Its route or site, before it relaxed: with the molecule's Ru brought to a Pt atom bonded to one O and nine Pt, and its C to a Pt atom bonded to nine Pt. In it C70 is bonded to H75, C74, C71 and Pt64; C71 is bonded to H76, C72, C70 and Pt49; C72 is bonded to H77, C73, C71 and Pt61; C73 is bonded to H78, C74 and C72; C74 is bonded to H79, C73 and C70.", "eV": {"r²SCAN+rVV10": -1.82, "rev-vdW-DF2": -1.53, "RPBE": 0.67}, "agreement": "The slab's 2 methods with dispersion agree on the sign, and span 0.29 eV, or 16% of r²SCAN+rVV10's value. RPBE, without dispersion, has the opposite sign to r²SCAN+rVV10."}], "rate_constants": {"about": "log₁₀ of rates in s⁻¹ over one saddle at one site, by harmonic transition-state theory. Each takes its method's energies, and r²SCAN+rVV10's quantum vibrations of the atoms that the zero-point terms cover, with those under 50 cm⁻¹ raised to that. The spread is that of the methods with dispersion. It isn't the whole error, since tunnelling, other paths, anharmonic motion and the other atoms' entropy are left out. None is given where a barrier is too low for the theory, or from a molecule that the method binds by under 3kT. They haven't been checked against measurements, and aren't rates of growth or etching.", "tables": [{"of": "From intermediate 1 over saddle 1. The molecule can desorb instead, so this doesn't rank gases by how readily they react. In RPBE another saddle or minimum gives a larger rise, so there the step is probably slower.", "rates": [{"celsius": 100, "log10_per_second": {"r²SCAN+rVV10": 5.6, "rev-vdW-DF2": 4.1, "RPBE": null}, "spread_in_decades": 1.5}, {"celsius": 200, "log10_per_second": {"r²SCAN+rVV10": 7.1, "rev-vdW-DF2": 5.8, "RPBE": null}, "spread_in_decades": 1.3}, {"celsius": 300, "log10_per_second": {"r²SCAN+rVV10": 8.0, "rev-vdW-DF2": 7.0, "RPBE": null}, "spread_in_decades": 1.0}, {"celsius": 400, "log10_per_second": {"r²SCAN+rVV10": 8.7, "rev-vdW-DF2": 7.8, "RPBE": null}, "spread_in_decades": 0.9}]}, {"of": "Backwards from the path's end over saddle 1. In RPBE another saddle or minimum gives a larger rise, so there the step is probably slower.", "rates": [{"celsius": 100, "log10_per_second": {"r²SCAN+rVV10": 7.1, "rev-vdW-DF2": 6.1, "RPBE": 10.1}, "spread_in_decades": 1.0}, {"celsius": 200, "log10_per_second": {"r²SCAN+rVV10": 8.1, "rev-vdW-DF2": 7.3, "RPBE": 10.5}, "spread_in_decades": 0.8}, {"celsius": 300, "log10_per_second": {"r²SCAN+rVV10": 8.8, "rev-vdW-DF2": 8.2, "RPBE": 10.7}, "spread_in_decades": 0.6}, {"celsius": 400, "log10_per_second": {"r²SCAN+rVV10": 9.3, "rev-vdW-DF2": 8.7, "RPBE": 10.9}, "spread_in_decades": 0.6}]}]}, "notes": ["Where two minima follow each other on the path, the saddle between them wasn't located. They can differ in conformation or in bonding."], "states": {"about": "All of these are r²SCAN+rVV10's, unless a key names another method. An atom's number is its place in the cell, and a bonded neighbour is any atom within about 1.3 times the sum of the covalent radii, which at a saddle can be a mere contact. Energies count from the surface before the step, with any arriving gas far away. An imaginary wavenumber is from DFT's curvature along a direction that the optimiser's model gave, so its size is a lower limit. Stiff vibrations are the harmonic ones above 1300 cm⁻¹, of the atoms around the reacting bonds alone. Where a molecule has no bound empty level, its LUMO is a state of its box. A d band's centre is taken from 10 eV below the Fermi level to 5 eV above. The dipole is the whole cell's, and is positive where its positive end is on top.", "in_order": [{"state": "the surface before the step", "is": "a minimum", "bonded_neighbours_Å": {"Pt52": "O65 2.01, 9 Pt at 2.67 to 2.88", "Pt64": "9 Pt at 2.75 to 2.78"}, "bader_charges_e": {"Pt52": 0.25, "Pt64": -0.06}, "work_function_eV": 5.89, "d_band_centres_from_the_fermi_level_eV": {"Pt52": -2.9, "Pt64": -2.5}, "dipole_e_Å": -0.05}, {"state": "the arriving gas", "is": "a molecule of RuC₁₀H₁₀", "lengths_Å": {"Ru69–C70": 2.18, "Ru69–C71": 2.18, "Ru69–C72": 2.18, "Ru69–C73": 2.18, "Ru69–C74": 2.18}, "bonded_neighbours_Å": {"Ru69": "10 C at 2.18 to 2.18", "C70": "H75 1.08, C71 1.43, C74 1.43, Ru69 2.18", "C71": "H76 1.08, C70 1.43, C72 1.43, Ru69 2.18", "C72": "H77 1.08, C73 1.43, C71 1.43, Ru69 2.18", "C73": "H78 1.08, C72 1.43, C74 1.43, Ru69 2.18", "C74": "H79 1.08, C73 1.43, C70 1.43, Ru69 2.18"}, "bader_charges_e": {"Ru69": 0.66, "C70": -0.11, "C71": -0.11, "C72": -0.11, "C73": -0.11, "C74": -0.11}, "homo_lumo_gap_eV": {"r²SCAN+rVV10": 4.29}}, {"state": "the path's start", "is": "a minimum", "energy_eV": -0.9, "lengths_Å": {"Ru69–C70": 2.18, "Ru69–C71": 2.19, "Ru69–C72": 2.18, "Ru69–C73": 2.18, "Ru69–C74": 2.19, "Ru69–Pt52": 4.56, "C70–Pt64": 3.38}}, {"state": "intermediate 1", "is": "a minimum", "energy_eV": -0.91, "lengths_Å": {"Ru69–C70": 2.19, "Ru69–C71": 2.19, "Ru69–C72": 2.18, "Ru69–C73": 2.18, "Ru69–C74": 2.19, "Ru69–Pt52": 4.67, "C70–Pt64": 3.51}, "bonded_neighbours_Å": {"Pt52": "O65 2.02, 9 Pt at 2.67 to 2.88", "Pt64": "9 Pt at 2.74 to 2.78", "Ru69": "10 C at 2.18 to 2.19", "C70": "H75 1.08, C71 1.43, C74 1.43, Ru69 2.19", "C71": "H76 1.08, C70 1.43, C72 1.43, Ru69 2.19", "C72": "H77 1.08, C71 1.43, C73 1.43, Ru69 2.18", "C73": "H78 1.08, C74 1.43, C72 1.43, Ru69 2.18", "C74": "H79 1.08, C70 1.43, C73 1.43, Ru69 2.19"}, "bader_charges_e": {"Pt52": 0.24, "Pt64": -0.07, "Ru69": 0.74, "C70": -0.11, "C71": -0.11, "C72": -0.11, "C73": -0.11, "C74": -0.11, "sum over the atoms from the gas": 0.23}, "work_function_eV": 4.71, "dipole_e_Å": 0.64}, {"state": "saddle 1", "is": "a saddle", "energy_eV": -0.36, "lengths_Å": {"Ru69–C70": 2.47, "Ru69–C71": 2.28, "Ru69–C72": 2.17, "Ru69–C73": 2.15, "Ru69–C74": 2.24, "Ru69–Pt52": 3.56, "C70–Pt64": 2.23}, "imaginary_wavenumber_per_cm": 116, "stiff_vibrations_per_cm": [1388, 1415, 1433, 2789, 3199, 3208, 3220, 3233], "bonded_neighbours_Å": {"Pt52": "O65 2.03, 9 Pt at 2.69 to 2.90", "Pt64": "C70 2.23, 9 Pt at 2.72 to 2.95", "Ru69": "10 C at 2.12 to 2.47", "C70": "H75 1.11, C71 1.46, C74 1.46, Pt64 2.23, Ru69 2.47", "C71": "H76 1.08, C72 1.41, C70 1.46, Ru69 2.28", "C72": "H77 1.08, C71 1.41, C73 1.43, Ru69 2.17", "C73": "H78 1.08, C74 1.41, C72 1.43, Ru69 2.15", "C74": "H79 1.08, C73 1.41, C70 1.46, Ru69 2.24"}, "bader_charges_e": {"Pt52": 0.23, "Pt64": 0.04, "Ru69": 0.74, "C70": -0.16, "C71": -0.1, "C72": -0.1, "C73": -0.1, "C74": -0.11, "sum over the atoms from the gas": 0.49}, "work_function_eV": 3.83, "dipole_e_Å": 1.16}, {"state": "intermediate 2", "is": "a minimum", "energy_eV": -0.53, "lengths_Å": {"Ru69–C70": 2.75, "Ru69–C71": 2.35, "Ru69–C72": 2.18, "Ru69–C73": 2.14, "Ru69–C74": 2.28, "Ru69–Pt52": 2.89, "C70–Pt64": 2.09}}, {"state": "saddle 2", "is": "a saddle", "energy_eV": -0.43, "lengths_Å": {"Ru69–C70": 2.94, "Ru69–C71": 2.74, "Ru69–C72": 2.32, "Ru69–C73": 2.11, "Ru69–C74": 2.3, "Ru69–Pt52": 2.9, "C70–Pt64": 2.09}, "imaginary_wavenumber_per_cm": 43, "stiff_vibrations_per_cm": [1385, 1401, 1469, 2903, 3180, 3188, 3207, 3221], "bonded_neighbours_Å": {"Pt52": "O65 2.02, 9 Pt at 2.66 to 3.05, Ru69 2.90", "Pt64": "C70 2.09, 9 Pt at 2.73 to 2.92", "Ru69": "8 C at 2.11 to 2.32, Pt52 2.90", "C70": "H75 1.11, C71 1.48, C74 1.50, Pt64 2.09", "C71": "H76 1.08, C72 1.38, C70 1.48", "C72": "H77 1.08, C71 1.38, C73 1.45, Ru69 2.32", "C73": "H78 1.08, C74 1.41, C72 1.45, Ru69 2.11", "C74": "H79 1.08, C73 1.41, C70 1.50, Ru69 2.30"}, "bader_charges_e": {"Pt52": 0.18, "Pt64": 0.07, "Ru69": 0.8, "C70": -0.05, "C71": -0.05, "C72": -0.11, "C73": -0.11, "C74": -0.12, "sum over the atoms from the gas": 0.65}, "work_function_eV": 3.75, "dipole_e_Å": 1.21}, {"state": "intermediate 3", "is": "a minimum", "energy_eV": -0.74, "lengths_Å": {"Ru69–C70": 3.34, "Ru69–C71": 3.65, "Ru69–C72": 3.09, "Ru69–C73": 2.19, "Ru69–C74": 2.28, "Ru69–Pt52": 2.78, "C70–Pt64": 2.11}, "other_bonds_since_the_reactants": "O65–Ru69 formed"}, {"state": "saddle 3", "is": "a saddle", "energy_eV": -0.6, "lengths_Å": {"Ru69–C70": 3.74, "Ru69–C71": 3.97, "Ru69–C72": 3.29, "Ru69–C73": 2.37, "Ru69–C74": 2.69, "Ru69–Pt52": 2.79, "C70–Pt64": 2.11}, "imaginary_wavenumber_per_cm": 30, "stiff_vibrations_per_cm": [1381, 1415, 1552, 2988, 3188, 3202, 3208, 3224], "bonded_neighbours_Å": {"Pt52": "O65 2.06, 9 Pt at 2.71 to 2.86, Ru69 2.79", "Pt64": "C70 2.11, 9 Pt at 2.71 to 2.90", "Ru69": "O65 1.97, C82 2.14, C83 2.17, C81 2.18, C80 2.23, C84 2.24, C73 2.37, Pt52 2.79, Pt56 3.02", "C70": "H75 1.10, C74 1.48, C71 1.48, Pt64 2.11", "C71": "H76 1.08, C72 1.35, C70 1.48", "C72": "H77 1.08, C71 1.35, C73 1.46", "C73": "H78 1.08, C74 1.40, C72 1.46, Ru69 2.37", "C74": "H79 1.08, C73 1.40, C70 1.48"}, "bader_charges_e": {"Pt52": 0.14, "Pt64": 0.07, "Ru69": 0.85, "C70": -0.07, "C71": -0.04, "C72": -0.02, "C73": -0.1, "C74": -0.09, "sum over the atoms from the gas": 0.76}, "work_function_eV": 4.1, "dipole_e_Å": 1.01, "other_bonds_since_the_reactants": "Pt56–Ru69 and O65–Ru69 formed, and Pt49–O65 parted"}, {"state": "the path's end", "is": "a minimum", "energy_eV": -0.74, "lengths_Å": {"Ru69–C70": 4.74, "Ru69–C71": 4.67, "Ru69–C72": 3.99, "Ru69–C73": 3.56, "Ru69–C74": 4.04, "Ru69–Pt52": 2.74, "C70–Pt64": 2.1}, "bonded_neighbours_Å": {"Pt52": "O65 2.06, 9 Pt at 2.71 to 2.90, Ru69 2.74", "Pt64": "C70 2.10, 9 Pt at 2.74 to 2.92", "Ru69": "O65 1.90, C83 2.15, C82 2.16, C81 2.21, C84 2.22, C80 2.28, Pt56 2.58, Pt52 2.74, Pt51 2.87", "C70": "H75 1.10, C74 1.48, C71 1.49, Pt64 2.10", "C71": "H76 1.08, C72 1.36, C70 1.49", "C72": "H77 1.08, C71 1.36, C73 1.45", "C73": "H78 1.08, C74 1.36, C72 1.45", "C74": "H79 1.08, C73 1.36, C70 1.48"}, "bader_charges_e": {"Pt52": 0.15, "Pt64": 0.08, "Ru69": 0.87, "C70": -0.07, "C71": -0.06, "C72": -0.02, "C73": -0.04, "C74": -0.05, "sum over the atoms from the gas": 0.83}, "work_function_eV": 4.42, "dipole_e_Å": 0.82, "other_bonds_since_the_reactants": "Pt51–Ru69, Pt56–Ru69 and O65–Ru69 formed, and Pt49–O65 parted"}]}, "structures": {"about": "Positions in Å of the reacting groups and the atoms that hold them, with the vacuum along +z. The slab is periodic in its plane, so two bonded atoms may be printed a cell apart. The minima and saddles are r²SCAN+rVV10's.", "the path's start": "Pt51 2.73 1.63 12.85; Pt52 1.39 3.95 12.85; Pt56 4.16 4.01 12.73; Pt64 -1.39 4.01 12.72; O65 1.39 5.61 14.00; Ru69 0.52 3.20 17.26; C70 -1.00 4.23 16.07; C71 -0.69 5.02 17.22; C72 -1.03 4.25 18.38; C73 -1.54 2.99 17.94; C74 -1.52 2.98 16.51; H75 -0.85 4.53 15.04; H76 -0.28 6.02 17.21; H77 -0.92 4.57 19.40; H78 -1.88 2.19 18.58; H79 -1.83 2.16 15.88; C80 1.93 1.72 16.47; C81 1.74 1.50 17.87; C82 2.18 2.66 18.56; C83 2.64 3.61 17.60; C84 2.49 3.03 16.30; H85 1.69 1.03 15.67; H86 1.33 0.61 18.31; H87 2.17 2.81 19.63; H88 3.04 4.59 17.80; H89 2.75 3.49 15.36", "saddle 1": "Pt51 2.74 1.62 12.80; Pt52 1.40 3.94 12.93; Pt56 4.16 4.01 12.71; Pt64 -1.32 3.99 12.98; O65 1.42 5.66 14.01; Ru69 0.48 3.48 16.33; C70 -1.62 4.09 15.19; C71 -1.03 5.15 15.99; C72 -0.98 4.73 17.34; C73 -1.38 3.35 17.39; C74 -1.67 2.93 16.08; H75 -2.58 4.32 14.67; H76 -0.81 6.14 15.63; H77 -0.68 5.34 18.18; H78 -1.46 2.75 18.28; H79 -2.04 1.95 15.79; C80 2.10 1.97 16.19; C81 1.57 2.05 17.51; C82 1.79 3.38 17.99; C83 2.48 4.12 16.98; C84 2.68 3.25 15.89; H85 2.09 1.11 15.55; H86 1.08 1.25 18.04; H87 1.50 3.76 18.96; H88 2.80 5.15 17.03; H89 3.18 3.51 14.96", "saddle 2": "Pt51 2.73 1.60 12.84; Pt52 1.39 3.88 13.10; Pt56 4.14 4.00 12.70; Pt64 -1.33 4.02 12.95; O65 1.39 5.66 14.06; Ru69 1.36 4.13 15.99; C70 -1.43 4.08 15.04; C71 -1.09 5.35 15.72; C72 -0.53 5.09 16.96; C73 -0.37 3.66 17.11; C74 -0.68 3.07 15.86; H75 -2.52 3.90 15.09; H76 -1.34 6.33 15.35; H77 -0.32 5.83 17.72; H78 -0.19 3.14 18.04; H79 -0.75 2.01 15.69; C80 3.23 3.03 16.14; C81 2.51 3.00 17.37; C82 2.39 4.35 17.84; C83 3.06 5.21 16.91; C84 3.58 4.40 15.88; H85 3.50 2.18 15.54; H86 2.13 2.11 17.85; H87 1.89 4.67 18.74; H88 3.13 6.29 16.96; H89 4.11 4.76 15.01", "saddle 3": "Pt51 2.73 1.60 12.91; Pt52 1.40 3.97 12.85; Pt56 4.15 4.01 12.82; Pt64 -1.31 4.01 12.91; O65 1.72 5.46 14.25; Ru69 2.57 4.09 15.38; C70 -1.15 4.02 15.01; C71 -1.18 5.38 15.58; C72 -0.18 5.53 16.48; C73 0.54 4.27 16.59; C74 0.00 3.37 15.68; H75 -2.06 3.42 15.18; H76 -1.93 6.12 15.34; H77 0.05 6.42 17.05; H78 0.99 3.96 17.52; H79 0.14 2.29 15.69; C80 4.09 2.71 16.25; C81 3.24 3.21 17.26; C82 3.36 4.64 17.29; C83 4.30 5.02 16.29; C84 4.77 3.83 15.66; H85 4.21 1.68 15.95; H86 2.61 2.60 17.89; H87 2.85 5.32 17.96; H88 4.61 6.03 16.04; H89 5.57 3.77 14.95", "the path's end": "Pt51 2.72 1.63 13.09; Pt52 1.35 4.00 12.91; Pt56 4.24 3.96 12.72; Pt64 -1.40 4.02 12.96; O65 2.02 5.20 14.46; Ru69 3.09 3.73 15.01; C70 -1.62 4.28 15.04; C71 -1.15 5.62 15.48; C72 -0.21 5.46 16.45; C73 -0.03 4.04 16.69; C74 -0.83 3.33 15.85; H75 -2.70 4.15 15.15; H76 -1.61 6.56 15.19; H77 0.30 6.25 16.98; H78 0.59 3.63 17.46; H79 -0.95 2.26 15.81; C80 4.16 2.23 16.36; C81 3.05 2.82 17.02; C82 3.27 4.23 17.10; C83 4.50 4.52 16.43; C84 5.04 3.26 15.98; H85 4.27 1.19 16.11; H86 2.20 2.28 17.40; H87 2.61 4.96 17.54; H88 4.95 5.49 16.28; H89 5.95 3.14 15.41"}, "notes_on_the_results": {"doubts": ["Off the path, the search met a minimum at -1.10 eV in r²SCAN+rVV10, in which bonds have already changed (Pt64–C81 and Ru69–H86 formed, and C81–H86 parted). So there may be an easier way, and no value counts from it.", "The program warned of the electronic state or energy of the lowest product (unconfirmed nonmagnetic state).", "Another proposed path, which might be lower, came to nothing in DFT. The path has a hump, at which no saddle was found.", "The program warned of the electronic state or energy of saddle 1 (unconfirmed nonmagnetic state).", "The program warned of the electronic state or energy of intermediate 2 (unconfirmed nonmagnetic state).", "The program warned of the electronic state or energy of saddle 2 (unconfirmed nonmagnetic state).", "The program warned of the electronic state or energy of intermediate 3 (unconfirmed nonmagnetic state).", "The program warned of the electronic state or energy of saddle 3 (unconfirmed nonmagnetic state).", "The program warned of the electronic state or energy of the path's end (unconfirmed nonmagnetic state)."]}, "run_times": ["search for the step's paths with the learned potential PET-MAD and D3(BJ) (89 atoms): 5,897 s on 16 vCPUs (AMD EPYC).", "first guesses at the step's saddles with the learned potential PET-MAD and D3(BJ) (89 atoms): 501 s on 16 vCPUs (AMD EPYC).", "searches for saddles and their ends with a learned potential, and not DFT, 3 runs (89 atoms): 24 to 644 s each on one shared H100.", "turning groups about their bonds, with no energies: 3 s on 4 vCPUs (Intel Xeon).", "relaxations with a learned potential, and not DFT, 2 runs (89 atoms): 26 to 68 s each on one shared H100.", "checks of the proposed structures with the learned potential PET-MAD and D3(BJ), 2 runs (89 atoms): 12 to 299 s each on 8 vCPUs (AMD EPYC).", "r²SCAN+rVV10 relaxation in our DFT code, with the learned potential PET-MAD choosing the steps, 7 runs (68 to 89 atoms): 229 to 737 s each on 16 vCPUs (AMD EPYC, Intel Xeon).", "r²SCAN+rVV10 single point in our DFT code, with a search for lower electronic states, 15 runs (68 to 89 atoms): 1,546 to 7,348 s each on 16 vCPUs (AMD EPYC, Intel Xeon).", "r²SCAN+rVV10 relaxation of a molecule in our DFT code, with the learned potential PET-MAD choosing the steps (21 atoms): 27 s on 8 vCPUs (AMD EPYC).", "r²SCAN+rVV10 single point of a molecule in our DFT code, with a search for lower electronic states (21 atoms): 43 s on 8 vCPUs (AMD EPYC).", "r²SCAN+rVV10 search for saddles and their ends in our DFT code, with the learned potential PET-MAD choosing the steps (89 atoms): 38,844 s on 16 vCPUs (AMD EPYC).", "search for the lowest product with the learned potential PET-MAD and D3(BJ) (89 atoms): 353 s on 16 vCPUs (Intel Xeon).", "rev-vdW-DF2 single point in our DFT code, with a search for lower electronic states, 3 runs (68 to 89 atoms): 547 to 1,323 s each on 16 vCPUs (AMD EPYC, Intel Xeon 6975P-C).", "RPBE single point in our DFT code, with a search for lower electronic states, 3 runs (68 to 89 atoms): 507 to 2,129 s each on 16 vCPUs (AMD EPYC, Intel Xeon).", "rev-vdW-DF2 single point of a molecule in our DFT code, with a search for lower electronic states (21 atoms): 36 s on 8 vCPUs (AMD EPYC).", "RPBE single point of a molecule in our DFT code, with a search for lower electronic states (21 atoms): 23 s on 8 vCPUs (AMD EPYC).", "rev-vdW-DF2 single points on 5 structures in our DFT code, with a search for lower electronic states (89 atoms): 4,809 s on 16 vCPUs (Intel Xeon 6975P-C).", "RPBE single points on 5 structures in our DFT code, with a search for lower electronic states (89 atoms): 2,404 s on 16 vCPUs (AMD EPYC).", "r²SCAN+rVV10 force constants by finite differences in our DFT code, 7 runs (68 to 89 atoms): 472 to 5,324 s each on 16 vCPUs (AMD EPYC, Intel Xeon 6975P-C).", "r²SCAN+rVV10 force constants by finite differences in our DFT code (21 atoms): 300 s on 8 vCPUs (AMD EPYC)."]}